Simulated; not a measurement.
{"formula": "Ce2PdGa12", "space_group": "P4/nbm", "property": "a calculation that gave no result", "of": {"calculation": "magnetocrystalline anisotropy", "settings": {"functional": "r2SCAN", "self-consistent": false}}, "method": {"name": "magnetocrystalline anisotropy, for the crystal as relaxed in r²SCAN", "program": "dft"}, "notes": ["The remaining notes are on the crystal's structure and ground state.", "r²SCAN leaves the 4f electron of trivalent Ce at the Fermi level, which can make an insulator a metal. A partly filled 4f shell has several states in r²SCAN, and a calculation can end in one that is up to 0.1 eV per atom above the lowest.", "r²SCAN can give a metal moments that are too large, or that the real one lacks, and can choose the wrong order."], "structure": {"origin_choice": 2, "cell": {"a": 6.112, "c": 15.432}, "sites": [["Ce", "4h", 0.75, 0.25, 0.2448], ["Pd", "2c", 0.75, 0.25, 0], ["Ga", "4g", 0.25, 0.25, 0.1842], ["Ga", "4g", 0.25, 0.25, 0.3428], ["Ga", "8m", 0.0002, 0.9998, 0.0881], ["Ga", "8m", 0.0707, 0.9293, 0.5712]], "relaxed_in": "r²SCAN", "starting_structure": "a measured one from the Crystallography Open Database"}, "ground_state": {"method": "r²SCAN", "program": "dft", "energy_above_hull_meV_per_atom": 3, "magnetic_order": "antiferromagnetic"}, "notes_on_the_results": {"notes": ["The anisotropy is not settled, since the spins' response to spin–orbit coupling could not be solved."]}, "run_times": {"this_calculation": ["r²SCAN single point with force-theorem magnetic anisotropy, stopped by an error (60 atoms, 75 k-points, spin-polarised): 13 min on 16 vCPUs (AMD EPYC)."]}}